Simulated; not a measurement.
{"formula": "Sc2Pd7Au3", "space_group": "Fmmm", "property": "Mössbauer parameters", "of": {"nucleus": "197Au"}, "method": {"name": "r²SCAN", "program": "our DFT code", "known_error": "Those of linear gold(I) were 11 to 38% too small, and those of square-planar gold(III) up to 1.9 mm/s off, most of all where the measured one is near zero."}, "notes": ["Spin–orbit coupling is left out, which can move the gradients at and beside Au. In our tests it moved some heavy elements' by next to nothing, and Bi's in Bi₂Se₃ by over half.", "The line was fitted to shifts from −1.47 to +2.45 mm/s, so one outside that range may be further off."], "caution": "Some of these results are doubtful; see the notes after them.", "values": {"sites": {"Au1": {"isomer_shift_mm_per_s": null, "quadrupole_splitting_mm_per_s": -0.2}, "Au2": {"isomer_shift_mm_per_s": null, "quadrupole_splitting_mm_per_s": -1.85, "Vzz_1e21_V_per_m2": -15.8, "asymmetry": 0.8, "Vzz_axis": "along b"}}}, "structure": {"cell": {"a": 5.764, "b": 7.777, "c": 17.283}, "sites": [["Sc", "8i", 0, 0, 0.1638], ["Pd", "4a", 0, 0, 0], ["Pd", "8f", 0.25, 0.25, 0.25], ["Pd", "16j", 0.25, 0.25, 0.0838], ["Au", "4b", 0, 0, 0.5], ["Au", "8i", 0, 0, 0.3336]], "relaxed_in": "r²SCAN", "starting_structure": "a calculated one from the Alexandria database"}, "ground_state": {"method": "r²SCAN", "program": "our DFT code", "energy_above_hull_meV_per_atom": 49, "magnetic_order": "none"}, "repeats": [{"of": "a Mössbauer calculation", "report": ["Where the record gives no value, any figure that this repeat has for it isn't a value either.", "Mössbauer parameters of ¹⁹⁷Au, by VASP in r²SCAN, for the crystal at rest and without moments. Every atom is held where it was in our DFT code's calculation of the quadrupole splitting.", "Au1: quadrupole splitting −0.22 mm/s, from Vzz = −2.00 along a (towards a neighbouring Pd) and η = 0.43 (a coarser mesh of k-points changes it by 0.08 mm/s).", "Au2: quadrupole splitting −1.73 mm/s, from Vzz = −15.1 along b and η = 0.71.", "The isomer shift isn't repeated, since VASP gives no density at a nucleus.", "Vzz is in 10²¹ V/m², and the splitting is for Q = +547 mb.", "Spin–orbit coupling is left out, which can move the gradients at and beside Au.", "The number of sites follows from the structure, which the repeat holds, so it isn't checked.", "In our repeats of about 150 crystals, VASP's gradients of over 10²¹ V/m² at Os to Hg differed in size from those of our DFT code by a median 19%, and were the larger four times in five."]}], "notes_on_the_results": {"notes": ["The parameters are for atoms at rest. Velocities are for the γ ray of 77.3 keV. The splitting has the sign of eQVzz, for the ground level's tabulated quadrupole moment Q of +547 mb (Stone, IAEA, INDC(NDS)-0833, 2021). A site's number counts its element's sites in the structure's order.", "At Au1 the isomer shift comes out as +1.05 mm/s.", "At Au1, a coarser mesh of k-points changes the quadrupole splitting by 0.10 mm/s.", "So its gradient, in 10²¹ V/m², isn't given as a value: Vzz = −1.82 along a (towards a neighbouring Pd) and η = 0.42.", "At Au2 the isomer shift comes out as +2.87 mm/s.", "By Löwdin's projections in our DFT code, Au1's d orbitals hold 9.70 electrons, and dxy + dx²−y² − (dxz + dyz)/2 − dz² is 0.00, with z along the axis of Vzz; Au2's d orbitals hold 9.67 electrons, and dxy + dx²−y² − (dxz + dyz)/2 − dz² is −0.02, with z along the axis of Vzz. These counts move charge from anions to cations, so they compare only between sites with like neighbours, and to about 0.03 electron. A positive imbalance makes Vzz more positive, but uneven p orbitals, which aren't counted, often outweigh it.", "The isomer shift is against a source in Pt, from the density at the nucleus by a straight line that is fitted to the measured shifts of 12 sites. It misses those by nearly a fifth of their range, so the shift isn't given as a value."]}, "run_times": {"this_property": ["Our DFT code, r²SCAN single point with electric field gradients (12 atoms, 1,008 k-points): 77 s on 4 vCPUs (Intel Xeon).", "Our DFT code, r²SCAN single point with electric field gradients on a coarser k-mesh as a check (12 atoms, 432 k-points): 53 s on 4 vCPUs (Intel Xeon).", "Our DFT code, r²SCAN single point (12 atoms, 432 k-points): 69 s on 4 vCPUs (Intel Xeon).", "Together these used 13 vCPU-minutes."]}}